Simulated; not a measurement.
{"formula": "Mg4TiTa3N8", "space_group": "R-3m", "property": "electric field gradients and quadrupole couplings", "method": {"name": "r²SCAN", "program": "dft", "known_error": "In our tests on 74 crystals, 83 quadrupole couplings of various elements lay typically 10% from the measured ones, and within 25% four times in five, though small ones can be far off."}, "notes": ["The gradients are for atoms at rest. Vzz is the tensor's principal value of largest size. A coupling is the size of eQVzz/h, for the isotope's tabulated quadrupole moment Q (Stone, IAEA, INDC(NDS)-0833, 2021). A site's number counts its element's sites in the structure's order.", "Spin–orbit coupling is left out, which can move the gradients at and beside Ta. In our tests it moved some heavy elements' by next to nothing, and Bi's in Bi₂Se₃ by over half."], "caution": "Some of these results are doubtful; see the notes after them.", "values": {"sites": {"Mg1": {"Vzz_1e21_V_per_m2": -0.01}, "Mg2": {"Vzz_1e21_V_per_m2": -0.08, "asymmetry": 0.98, "isotope": "25Mg", "quadrupole_coupling_size_MHz": 0.373, "highest_NQR_line_MHz": 0.099}, "Ti": {"Vzz_1e21_V_per_m2": -1.42, "asymmetry": 0.0, "isotope": "49Ti", "quadrupole_coupling_size_MHz": 8.5, "highest_NQR_line_MHz": 1.82}, "Ta": {"Vzz_1e21_V_per_m2": -5.51, "asymmetry": 0.7, "isotope": "181Ta", "quadrupole_coupling_size_MHz": 422, "highest_NQR_line_MHz": 85.8}, "N1": {"Vzz_1e21_V_per_m2": -0.31, "asymmetry": 0.0, "Vzz_axis": "along c", "isotope": "14N", "quadrupole_coupling_size_MHz": 0.152, "highest_NQR_line_MHz": 0.114}, "N2": {"Vzz_1e21_V_per_m2": 0.42, "asymmetry": 0.77, "Vzz_axis": "towards a neighbouring Ti", "isotope": "14N", "quadrupole_coupling_size_MHz": 0.206, "highest_NQR_line_MHz": 0.194}}}, "structure": {"cell": {"a": 6.082, "c": 15.349}, "sites": [["Mg", "3a", 0, 0, 0], ["Mg", "9e", 0.5, 0, 0], ["Ti", "3b", 0, 0, 0.5], ["Ta", "9d", 0.5, 0, 0.5], ["N", "6c", 0, 0, 0.2479], ["N", "18h", 0.1666, 0.8334, 0.0871]], "relaxed_in": "r²SCAN", "starting_structure": "a calculated one from the Alexandria database"}, "ground_state": {"method": "r²SCAN", "program": "dft", "energy_above_hull_meV_per_atom": 62, "magnetic_order": "none"}, "notes_on_the_results": {"notes": ["By Löwdin's projections, N1's p orbital along the axis of Vzz holds 1.54 electrons, and the two across it 1.50 each on average; N2's p orbital along the axis of Vzz holds 1.50 electrons, and the two across it 1.53 each on average. These counts move charge from anions to cations, so they compare only between sites with like neighbours, and to about 0.03 electron. In our tests an imbalance of under 0.2 electron followed the gradient poorly.", "At Mg1, Mg2, Ti and Ta, a coarser mesh of k-points may change the gradient by up to a quarter, or by 0.04 × 10²¹ V/m² where it is small.", "At Mg1 the asymmetry comes out as 0.00, and 25Mg's coupling and highest NQR line as 0.031 and 0.009 MHz. Only Vzz is given as a value, and it shows only that the gradient is near zero, since in a metal so small a one may be mostly the k-mesh's noise.", "Where the asymmetry is near 1, Vzz's sign and axis say little."]}, "run_times": {"this_property": ["r²SCAN single point with electric field gradients (16 atoms, 11×11×11 k-mesh): 14 s on 16 vCPUs (AMD EPYC).", "r²SCAN single point with electric field gradients (16 atoms, 8×8×8 k-mesh): 20 s on 4 vCPUs (AMD EPYC).", "r²SCAN single point (16 atoms, 11×11×11 k-mesh): 15 s on 16 vCPUs (AMD EPYC).", "Together these used 9.1 vCPU-minutes."]}}